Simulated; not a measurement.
{"formula": "YPt6Ga4", "space_group": "P-6m2", "property": "optical response and colour of a metal", "method": {"name": "r²SCAN", "program": "dft", "known_error": "In our tests on 21 metals, its reflectance near 633 nm missed the measured one by 4 percentage points in the median, but by 19 to 28 in copper, TiN and AuAl₂, and in an earlier test by 38 in VN."}, "notes": ["The spectrum is that of independent particles, without local fields or spin–orbit coupling. The free electrons' damping isn't calculated, but taken as 0.1 eV. The transitions between bands are smeared by 0.1 eV, and their lifetimes, which would smooth peaks and dips, are left out.", "A reflectance is a flat surface's at normal incidence, and the colour is that of its mirror reflection in daylight. They and ε are means over polarisations. The film is free-standing and has that mean ε, and the sunlight is AM1.5G. The sphere is far smaller than the wavelength, and a value for a range is a mean over photon energy.", "The lowest plasmon is taken as the first energy at which ε₁ rises through zero with an ε₂ under 2, or under 5 if that zero is sharp. The strongest peak of energy loss can lie far higher. Over 8 eV ε₁ often grazes zero, so the plasmon can be many eV wide, and another zero could have counted. Its energy hasn't been tested against measurement."], "values": {"unscreened_plasma_energy_of_free_electrons_eV": 3.82, "least_unscreened_plasma_energy_over_polarisations_eV": 3.7, "polarisation_of_plasmon_and_onset": "none, as they are those of the mean ε", "lowest_plasmon_eV": 15.52, "interband_onset_eV": null, "reflectance_percent": {"450 nm": 48, "550 nm": 52, "633 nm": 55, "650 nm": 55}, "permittivity_at_633_nm": {"ε1": 0.23, "ε2": 22}, "interband_ε2": {"0.5 eV": 50, "0.75 eV": 30, "1 eV": 22, "1.25 eV": 29, "1.5 eV": 24, "2 eV": 21, "3 eV": 15, "5 eV": 7.6}, "colour_CIELAB": {"L*": 78, "a*": 1, "b*": 4, "C*": 4}, "sunlight_absorbed_by_an_opaque_piece_percent": 44, "daylight_through_a_10_nm_film_percent": 24, "width_of_hyperbolic_range_eV": 0.0, "absorption_of_a_small_sphere_in_water_um2_per_um3": {"400 to 700 nm": 15, "700 to 1350 nm": 5.5}, "mean_interband_ε2_from_800_to_2500_nm": 29}, "structure": {"cell": {"a": 7.323, "c": 3.872}, "sites": [["Y", "1a", 0, 0, 0], ["Pt", "3j", 0.5335, 0.4665, 0], ["Pt", "3k", 0.195, 0.805, 0.5], ["Ga", "1c", "1/3", "2/3", 0], ["Ga", "3k", 0.8032, 0.1968, 0.5]], "relaxed_in": "r²SCAN", "starting_structure": "a calculated one from the Alexandria database"}, "ground_state": {"method": "r²SCAN", "program": "dft", "energy_above_hull_meV_per_atom": 8, "magnetic_order": "none"}, "notes_on_the_results": {"notes": ["The free electrons' plasma energy is 3.82 eV (3.7 across c and 4.0 along c). The mean ε₁ first rises through zero at 0.99 eV, but with an ε₂ of 24 that is too damped to count as a plasmon. The lowest zero that is sharp, or has little loss, is the plasmon at 15.52 eV.", "The mean ε₂ of the transitions between bands is already over 1 at 0.3 eV, the lowest energy that is looked at, so no onset is given. A clear window, in which it stays under 1 just above the plasmon, is looked for only where the plasmon lies under 5 eV.", "At 633 nm, by axis, ε is −0.48 + 19i across c and 1.6 + 27i along c. Depending on the polarisation, it reflects 53% across c and 58% along c, a contrast of 4 points by the unrounded values.", "The absorption of a small sphere of it in water has no strong, clear peak between 0.5 and 5 eV, but rises to 57 μm² per μm³ by 5 eV. The sphere's plasmon needs ε₁ near −3.5 and a small ε₂.", "From 5.50 eV to 6.41 eV, ε₁ is negative for one polarisation and positive for another, and that is the widest of several such stretches. But to count as hyperbolic it has to be larger in size than ε₂ in both, and no such range is 0.05 eV wide. Within that stretch it comes nearest at 5.64 eV, where ε is 0.81 + 7.3i across c and −0.72 + 8.1i along c."]}, "run_times": {"this_property": ["r²SCAN single point with independent-particle optics (11 atoms, 396 k-points, 177 bands, k·p interpolation between the k-points): 2.3 min on 4 vCPUs (AMD EPYC)."]}}